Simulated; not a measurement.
{"formula": "Mg2TiO4", "space_group": "Fd-3m", "property": "point defect", "of": {"defect": "Nb on Ti's site"}, "method": {"name": "HSE06 supercell at one k-point, with the atoms held where r²SCAN left them after a search in PBEsol, and corrected for its size", "program": "VASP 6.6.1, with our DFT code for the band gap and the permittivities, and pydefect 0.10.1 for the correction"}, "notes": ["Charges from +1 to −1 were calculated, in a supercell of 84 atoms whose images lie 10.3 Å apart. There, at one mean-value k-point, away from Γ, VASP relaxed eleven defect structures with PBEsol, and then, with r²SCAN, the best at each charge that the defect held. A relaxation stops, often at its first step in the second functional, once it is predicted to gain under 4 meV more in the first or 8 meV in the second, and that gain is counted. One that runs out of steps may have up to 50 meV left. The size correction (after Kumagai and Oba) uses a static permittivity of 9.6.", "Where Nb has a partly filled d or f shell, its levels are less sure, since its structures and spins come from semilocal functionals, and a hybrid too can misplace such a shell.", "Each charge's spin was chosen at a k-point that splits degenerate levels, and in PBEsol unless another came close there, so a higher one may be the true one. Only the nearest neighbours are listed, so longer bonds may be left out.", "The remaining notes are on the crystal's structure and ground state.", "In a wide-gap oxide of Ti, V, Nb, Ta, Mo or W, the gap in r²SCAN is typically 0 to 15% below the measured edge of absorption, by our tests."], "caution": "Some of these results are doubtful; see the notes after them.", "structure": {"origin_choice": 2, "cell": {"a": 8.378}, "sites": [["Mg", "16c", 0, 0, 0], ["Ti", "8b", 0.375, 0.375, 0.375], ["O", "32e", 0.2482, 0.2482, 0.2482]], "relaxed_in": "r²SCAN", "starting_structure": "a calculated one from the Open Quantum Materials Database"}, "values": {"host_band_gap_eV": 6.3, "stable_charges": [1, 0, -1], "transition_levels": [{"charges": "+1/0", "above_valence_band_eV": 4.8, "below_conduction_band_eV": 1.5}, {"charges": "0/-1", "above_valence_band_eV": 5.88, "below_conduction_band_eV": 0.42}]}, "ground_state": {"method": "r²SCAN", "program": "our DFT code", "energy_above_hull_meV_per_atom": 0, "magnetic_order": "none"}, "notes_on_the_results": {"notes": ["VASP then ran HSE06 on three of the defect's structures and on the perfect cell, with the atoms held. Those are the states that were stable in r²SCAN or might become so, with any other spin that lay lowest in PBEsol but that neither of the two could hold, and the hybrid hasn't tested any other charge. The valence-band top is the perfect cell's highest level, moved by r²SCAN's step from its k-point to the true top, and the gap of 6.3 eV is HSE06's by our DFT code.", "As the Fermi level rises through the gap, the defect's charge goes from +1 to 0, then −1. (+1/0) lies 4.80 eV above the valence-band top and 1.50 eV below the conduction-band bottom. (0/−1) lies 5.88 eV above the valence-band top and 0.42 eV below the conduction-band bottom.", "Counting from the valence-band top, the study from r²SCAN's energies, in the same gap, has (+1/0) at 4.91 eV; (0/−1) at 5.74 eV.", "At a charge of +1, it has 4 O at 1.88 Å, where Ti had 4 O at 1.84 Å. At a charge of 0, with one unpaired electron and 91% of the atoms' spin on one Nb, it has 4 O at 1.97 Å, where Ti had 4 O at 1.84 Å. At a charge of −1, with two unpaired electrons and 89% of the atoms' spin on one Nb, it has 4 O at 2.03 Å, where Ti had 4 O at 1.84 Å.", "At a charge of −1, HSE06 leaves a force of 0.9 eV/Å, net of any in the perfect cell, on an atom, so that state might gain up to some tenths of an eV by relaxing.", "In the study in r²SCAN, the last electron at a charge of −1 is bound hardly more deeply, if at all, than one that traps itself in the perfect crystal, which gains 1.04 eV with its self-interaction avoided. So it may belong or pass to the host, and that charge may not be stable. In such a compound of Ti, HSE06's gap may be too wide as well as too narrow, and the levels' depths err with it."], "on_the_method": {"known_error": "Twenty donors' levels were 0.13 eV from measured ones on average, but the eight deeper than 0.1 eV were 0.3 off and the worst 1.2."}}, "run_times": {"this_property": ["Our DFT code, r²SCAN single point (14 atoms, 4×4×4 k-mesh): 5 s on 4 vCPUs (AMD EPYC).", "Our DFT code, HSE06 single point with band energies (14 atoms, 4×4×4 k-mesh, bands at 1 k-point): 31 s on 16 vCPUs (AMD EPYC).", "Our DFT code, r²SCAN single point with band energies (14 atoms, 5×5×5 k-mesh, bands at 4 k-points): 9 s on 4 vCPUs (AMD EPYC).", "Our DFT code, r²SCAN DFPT Γ-point phonons, permittivity and Born charges with their ground state (14 atoms, 4×4×4 k-mesh, further k-points of its own for the field's response): 22 s on 16 vCPUs (AMD EPYC).", "pydefect, finite-size charge corrections, 13 runs: 1 to 3 s each on 4 vCPUs (AMD EPYC), summing to 32 s.", "Its runs, timed or not, include those on the perfect crystal, and the semilocal search for the defect's structures."]}}